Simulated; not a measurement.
{"formula": "TlPdPS4", "space_group": "I4/mcm", "property": "electric field gradients and quadrupole couplings", "method": {"name": "r²SCAN+rVV10", "program": "dft", "known_error": "In our tests on 74 crystals, 83 quadrupole couplings of various elements lay typically 10% from the measured ones, and within 25% four times in five, though small ones can be far off."}, "notes": ["The gradients are for atoms at rest. Vzz is the tensor's principal value of largest size. A coupling is the size of eQVzz/h, for the isotope's tabulated quadrupole moment Q (Stone, IAEA, INDC(NDS)-0833, 2021).", "Spin–orbit coupling is left out, which can move the gradients at and beside Tl. In our tests it moved some heavy elements' by next to nothing, and Bi's in Bi₂Se₃ by over half.", "We haven't compared a gradient at Tl with measurement, so the known error doesn't cover it.", "The remaining notes are on the crystal's structure and ground state.", "The gap in r²SCAN+rVV10 is typically 20 to 30% too narrow, by our tests."], "caution": "Some of these results are doubtful; see the notes after them.", "structure": {"cell": {"a": 7.792, "c": 12.306}, "sites": [["Tl", "4a", 0, 0, 0.25], ["Pd", "4d", 0, 0.5, 0], ["P", "4b", 0, 0.5, 0.25], ["S", "16l", 0.1413, 0.6413, 0.141]], "relaxed_in": "r²SCAN+rVV10", "starting_structure": "a calculated one, made by putting other elements into a structure from the Materials Project or the Crystallography Open Database and relaxing it with the learned potential PET-OMat"}, "values": {"sites": {"Tl": {"Vzz_1e21_V_per_m2": 8.52, "asymmetry": 0.0}, "Pd": {"Vzz_1e21_V_per_m2": null}, "P": {"Vzz_1e21_V_per_m2": -1.3, "asymmetry": 0.0}, "S": {"Vzz_1e21_V_per_m2": 14.4, "asymmetry": 0.86, "Vzz_axis": "towards a neighbouring P", "isotope": "33S", "quadrupole_coupling_size_MHz": 24.2, "highest_NQR_line_MHz": 13.5}}}, "ground_state": {"method": "r²SCAN+rVV10", "program": "dft", "energy_above_hull_meV_per_atom": 11, "magnetic_order": "none"}, "notes_on_the_results": {"notes": ["In 10²¹ V/m², Vzz comes out as −11.8 (asymmetry 0.00) at Pd. That isn't given as a value, since it's what is left of large parts that cancel, on which our codes have disagreed.", "By Löwdin's projections, S's p orbital along the axis of Vzz holds 1.21 electrons, and the two across it 1.63 each on average. These counts move charge from anions to cations, so they compare only between sites with like neighbours, and to about 0.03 electron. In our tests such counts followed large changes of a gradient, but not always those of about 10%.", "Where the asymmetry is near 1, Vzz's sign and axis say little."]}, "run_times": {"this_property": ["r²SCAN+rVV10 single point with electric field gradients (14 atoms, 5×5×5 k-mesh): 39 s on 4 vCPUs (Intel Xeon).", "r²SCAN+rVV10 single point (14 atoms, 5×5×5 k-mesh): 46 s on 4 vCPUs (Intel Xeon).", "Together these used 5.7 vCPU-minutes."]}}